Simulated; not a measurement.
{"formula": "PtAg14Au", "space_group": "Amm2", "property": "Mössbauer parameters", "of": {"nucleus": "197Au"}, "method": {"name": "r²SCAN", "program": "dft", "known_error": "Those of linear gold(I) were 11 to 38% too small, and those of square-planar gold(III) up to 1.9 mm/s off, most of all where the measured one is near zero."}, "notes": ["Spin–orbit coupling is left out, which can move the gradients at and beside Pt and Au. In our tests it moved some heavy elements' by next to nothing, and Bi's in Bi₂Se₃ by over half."], "values": {"sites": {"Au": {"isomer_shift_mm_per_s": null, "quadrupole_splitting_mm_per_s": -1.46, "Vzz_1e21_V_per_m2": -13.8, "asymmetry": 0.01, "Vzz_axis": "along b (towards a neighbouring Pt)"}}}, "structure": {"cell": {"a": 9.476, "b": 5.769, "c": 10.021}, "sites": [["Pt", "2a", 0, 0, 0], ["Ag", "2b", 0.5, 0, 0.1675], ["Ag", "2b", 0.5, 0, 0.6674], ["Ag", "4c", 0.2491, 0, 0.8347], ["Ag", "4c", 0.2516, 0, 0.3339], ["Ag", "4d", 0, 0.2496, 0.2505], ["Ag", "4e", 0.5, 0.2501, 0.4177], ["Ag", "8f", 0.2483, 0.2486, 0.0838], ["Au", "2a", 0, 0, 0.4996]], "relaxed_in": "r²SCAN", "starting_structure": "a calculated one from the Alexandria database"}, "ground_state": {"method": "r²SCAN", "program": "dft", "energy_above_hull_meV_per_atom": 10, "magnetic_order": "none"}, "notes_on_the_results": {"notes": ["The parameters are for atoms at rest. Velocities are for the γ ray of 77.3 keV. The splitting has the sign of eQVzz, for the ground level's tabulated quadrupole moment Q of +547 mb (Stone, IAEA, INDC(NDS)-0833, 2021).", "At Au the isomer shift comes out as +1.13 mm/s.", "By Löwdin's projections in the DFT code, Au's d orbitals hold 9.78 electrons, and dxy + dx²−y² − (dxz + dyz)/2 − dz² is +0.03, with z along the axis of Vzz. These counts move charge from anions to cations, so they compare only between sites with like neighbours, and to about 0.03 electron. A positive imbalance makes Vzz more positive, but uneven p orbitals, which aren't counted, often outweigh it.", "The isomer shift is against a source in Pt, from the density at the nucleus by a straight line that is fitted to the measured shifts of 12 sites. It misses those by nearly a fifth of their range, so the shift isn't given as a value."]}, "run_times": {"this_property": ["r²SCAN single point with electric field gradients (16 atoms, 847 k-points): 1.8 min on 16 vCPUs (Intel Xeon).", "r²SCAN single point with electric field gradients on a coarser k-mesh as a check (16 atoms, 400 k-points): 2.0 min on 4 vCPUs (Intel Xeon).", "r²SCAN single point (16 atoms, 768 k-points): 2.9 min on 16 vCPUs (Intel Xeon).", "Together these used 83 vCPU-minutes."]}}